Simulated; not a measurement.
{"formula": "CdSeO3", "space_group": "Pnma", "property": "elastic stiffness", "method": {"name": "r²SCAN, from the stresses under strains of about 1% with the atoms relaxed, at 0 K", "program": "dft", "known_error": "In our tests of r²SCAN on semiconductors and insulators without moments, the bulk modulus was typically 6% from the measured one (167 crystals), and the shear modulus 4%, mostly too high (57)."}, "notes": ["The constants are the independent ones, in Voigt's notation, with x along a and y in the plane of a and b.", "The first three moduli are a polycrystal's, as Hill's means of Reuss's and Voigt's bounds, and they give the sound speeds and the Debye temperature. The hydrostatic bulk modulus is a single crystal's, in the limit of zero pressure. The minimum conductivity is Cahill's estimate of what vibrations alone would carry in the same solid fully disordered, at high temperature, and isn't the crystal's.", "An elastically stable crystal can still have unstable vibrations.", "The remaining notes are on the crystal's structure and ground state.", "The gap in r²SCAN is typically 20 to 30% too narrow, by our tests."], "values": {"bulk_modulus_GPa": 84.5, "shear_modulus_GPa": 32.2, "young_modulus_GPa": 85.7, "poisson_ratio": 0.33, "elastically_stable": true, "elastic_constants_GPa": {"C11": 120, "C12": 49.6, "C13": 68.5, "C22": 113, "C23": 82.6, "C33": 146, "C44": 52.5, "C55": 34.2, "C66": 23.3}, "density_g_per_cm3": 5.84, "hydrostatic_bulk_modulus_GPa": 82.3, "bulk_modulus_bounds_GPa": [82.3, 86.7], "shear_modulus_bounds_GPa": [30.5, 33.9], "universal_anisotropy_index": 0.6, "bulk_over_shear_modulus": 2.62, "young_moduli_along_x_y_z_GPa": [85.9, 64.9, 74.8], "linear_compressibilities_along_x_y_z_per_TPa": [5.35, 5.67, 1.13], "longitudinal_sound_speed_km_per_s": 4.67, "transverse_sound_speed_km_per_s": 2.35, "mean_sound_speed_km_per_s": 2.63, "debye_temperature_K": 328, "minimum_lattice_thermal_conductivity_W_per_m_K": 0.91}, "structure": {"cell": {"a": 6.325, "b": 8.119, "c": 5.306}, "sites": [["Cd", "4a", 0, 0, 0], ["Se", "4c", 0.0293, 0.25, 0.4831], ["O", "4c", 0.0893, 0.25, 0.7971], ["O", "8d", 0.175, 0.0872, 0.3693]], "relaxed_in": "r²SCAN", "starting_structure": "a measured one from the Crystallography Open Database"}, "ground_state": {"method": "r²SCAN", "program": "dft", "energy_above_hull_meV_per_atom": 0, "magnetic_order": "none"}, "run_times": {"this_property": ["r²SCAN relaxation in a fixed cell for the elastic constants, 7 runs (20 atoms, 72 k-points): from 12 s (3 steps) to 23 s (6 steps) on 16 vCPUs (AMD EPYC), summing to 2.2 min."]}}